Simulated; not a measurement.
{"formula": "NiPtZn", "space_group": "Cm", "property": "Bader charges", "method": {"name": "r²SCAN, with Bader's analysis of the density", "program": "our DFT code", "known_error": "In our tests on over 100 crystals, our DFT code's and VASP's mean charges of an element differed by 0.01 e in the median, and by about 0.3 e at most, in perchlorates, where our DFT code's match a calculation with all the electrons."}, "notes": ["Sites are numbered by element in the order of the structure's list, and are given only where an element's atoms differ by 0.05 e or more.", "A Bader charge is not an oxidation state: in a salt it's usually smaller, and in an alloy it also counts how the atoms share the space.", "Our own script averages the atoms' charges, and gives any maximum of the density on a bond between two like atoms of a non-metal or metalloid to those atoms.", "Electrons between the atoms, as in an electride, count as an atom's unless the density has a maximum there.", "The values leave out spin–orbit coupling.", "The remaining notes are on the crystal's structure and ground state.", "r²SCAN can give a metal moments that are too large, or that the real one lacks, and can choose the wrong order."], "structure": {"cell": {"a": 7.996, "b": 3.829, "c": 5.265, "beta": 103.89}, "sites": [["Ni", "2a", 0, 0, 0], ["Ni", "2a", 0.3286, 0, 0.1551], ["Pt", "2a", 0.3407, 0, 0.6713], ["Pt", "2a", 0.657, 0, 0.3132], ["Zn", "2a", 0.6738, 0, 0.8373], ["Zn", "2a", 0.9938, 0, 0.4827]], "relaxed_in": "r²SCAN", "starting_structure": "a calculated one from the Alexandria database"}, "values": {"mean_charges_e": {"Ni": 0.17, "Pt": -0.74, "Zn": 0.57}, "charges_of_unlike_sites_e": {"Ni1": 0.1, "Ni2": 0.23}, "mean_basin_volumes_Å3": {"Ni": 11.0, "Pt": 17.9, "Zn": 10.2}}, "ground_state": {"method": "r²SCAN", "program": "our DFT code", "energy_above_hull_meV_per_atom": 60, "magnetic_order": "ferromagnetic"}, "run_times": {"this_property": ["Our DFT code, r²SCAN single point with Bader charges (6 atoms, 1,470 k-points, spin-polarised): 2.1 min on 16 vCPUs (AMD EPYC)."]}}